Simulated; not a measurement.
{"formula": "RbCuInBr6", "space_group": "P1", "property": "magnetic ground state among collinear orders", "method": {"name": "r²SCAN+rVV10", "program": "dft", "known_error": "On insulators without a U in our tests, it told rightly whether a magnet has a net moment or is an antiferromagnet in 124 of 135, missed measured ordered moments by 0.4 μB on average, and gave an order to 9 of 22 that really have none. Its competing phases and elements may have used any of our builds. Put on one zero, their energies agreed within 0.13 meV per atom in nine of ten, but about one magnetic run in fifty ended in another state."}, "notes": ["The moments are spins alone, and a site's is that within a sphere whose radius is about 0.4 of its atom's shortest bond.", "A label such as Br1 counts that element's sites, in the structure's order.", "Without a U, the gap in r²SCAN+rVV10 of a compound with moments on an open d shell can be several times too narrow."], "caution": "Some of these results are doubtful; see the notes after them.", "structure": {"cell": {"a": 6.63, "b": 6.693, "c": 7.114, "alpha": 93.89, "beta": 97.98, "gamma": 110.38}, "sites": [["Rb", "1a", 0, 0, 0], ["Cu", "1a", 0.2158, 0.6823, 0.5517], ["In", "1a", 0.5947, 0.3667, 0.493], ["Br", "1a", 0.2749, 0.4637, 0.2872], ["Br", "1a", 0.337, 0.0629, 0.6822], ["Br", "1a", 0.5208, 0.6424, 0.7584], ["Br", "1a", 0.5732, 0.0805, 0.2241], ["Br", "1a", 0.89, 0.7044, 0.3618], ["Br", "1a", 0.9475, 0.4145, 0.7459]], "relaxed_in": "r²SCAN+rVV10", "starting_structure": "a calculated one from the Alexandria database"}, "values": {"magnetic_order": "antiferromagnetic", "kind_of_order_is_decided_in_this_method": true, "net_moment_μB_per_formula_unit": 0.0, "site_moments_μB": {"Cu": [0.5, -0.5], "Br1": [0.05, -0.05], "Br2": [0.06, -0.06], "Br3": [0.1, -0.1], "Br5": [0.09, -0.09]}, "list_of_orders": [{"order": "the ground state's order (spins opposed in all of the Cu–Cu pairs at 6.63 Å, none at 6.69 Å and none at 7.11 Å)", "energy_meV_per_magnetic_atom": -2.0}, {"order": "spins opposed in all of the Cu–Cu pairs at 6.63 Å, none at 6.69 Å and all at 7.11 Å", "energy_meV_per_magnetic_atom": -1.8}, {"order": "spins opposed in all of the Cu–Cu pairs at 6.63 Å, all at 6.69 Å and none at 7.11 Å", "energy_meV_per_magnetic_atom": -1.1}, {"order": "spins opposed in all of the Cu–Cu pairs at 6.63 Å, all at 6.69 Å and all at 7.11 Å", "energy_meV_per_magnetic_atom": -0.9}, {"order": "parallel spins", "energy_meV_per_magnetic_atom": 0}]}, "ground_state": {"method": "r²SCAN+rVV10", "program": "dft", "energy_above_hull_meV_per_atom": 49}, "notes_on_the_results": {"notes": ["By their coarse meshes of k-points, the list's energies can be several meV off.", "The crystal's relaxation moved far from the starting structure.", "Spins are opposed in all of the Cu–Cu pairs at 6.63 Å and in none at 6.69 Å. The spins form alternating (100) layers, 6.1 Å apart. With its spins parallel, the net moment is 1.00 μB per formula unit, which counts the spin outside the spheres too.", "This is the lowest state found from 13 collinear starts. The list's distances and energies, per Cu, are from rougher runs with fewer k-points, on the structure relaxed from parallel spins. With the full k-points, and relaxed only where that promised a gain, this state lies 2.0 meV per Cu below parallel spins. Relaxing this order promised next to no gain, so its structure is the one to which the parallel start relaxed. The list leaves out further states, from −0.2 up."]}}